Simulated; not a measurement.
{"formula": "V2WI12", "space_group": "C2/m", "property": "relaxed structure and formation energy", "method": {"name": "r²SCAN+U+rVV10 (U = 1 eV on V and 3 eV on W)", "program": "dft", "known_error": "On oxides and halides with a U in our tests, it missed measured formation enthalpies by 0.03 eV per atom and volumes by 2% on average. Its competing phases and elements may have used any of our builds. Put on one zero, their energies agreed within 0.13 meV per atom in nine of ten, but about one magnetic run in fifty ended in another state."}, "notes": ["A learned potential took the relaxation's first steps, and DFT finished it. No distortion of lower symmetry was looked for, except any that an order of spins or orbitals brings, so the crystal may be unstable against one.", "The values with spin–orbit coupling rest on a further run, with no atom moved and the spins started along c. All the others leave it out.", "The hull is built from a list of measured and predicted phases of these elements, in the same method. Most of those were relaxed by a learned potential and then loosely by DFT, which in a few left the potential's cell as it was.", "The energies of the metals with a U, and of O₂, F₂ and Cl₂, each have a shift that is fitted to measured formation enthalpies.", "The states at the Fermi level are averaged over about 0.1 eV.", "A label such as I1 counts that element's sites, in the structure's order.", "The formation energy is relative to V's fitted energy, W's fitted energy and solid I₂.", "Our list of phases has no other structure of this formula, so none was compared.", "The formation energy isn't corrected for spin–orbit coupling.", "The magnetic orders were compared without spin–orbit coupling, which is strong on W, and can change which is lowest.", "r²SCAN+U+rVV10 can choose the wrong magnetic order, or give one to a crystal that really has none.", "With a U, an order of the d orbitals can distort a crystal far more than it really does."], "caution": "Some of these results are doubtful; see the notes after them.", "structure": {"cell": {"a": 6.931, "b": 11.849, "c": 12.952, "beta": 90.45}, "sites": [["V", "4g", 0, 0.3296, 0], ["W", "2c", 0, 0, 0.5], ["I", "4i", 0.3239, 0, 0.3802], ["I", "4i", 0.3463, 0, 0.8769], ["I", "8j", 0.1646, 0.1647, 0.6202], ["I", "8j", 0.1718, 0.1742, 0.1237]], "relaxed_in": "r²SCAN+U+rVV10 (U = 1 eV on V and 3 eV on W)", "before_relaxation": {"source": "a calculated one, made by putting other elements into a structure from the Materials Project or the Crystallography Open Database and relaxing it with the learned potential PET-OMat", "space_group": "P-31m", "cell": {"a": 7.115, "c": 14.381}, "sites": [["V", "2c", "1/3", "2/3", 0], ["W", "1b", 0, 0, 0.5], ["I", "6k", 0.3117, 0, 0.3916], ["I", "6k", 0.3668, 0, 0.8899]]}}, "values": {"formation_energy_eV_per_atom": -0.3, "energy_above_hull_meV_per_atom": 80, "band_gap_eV": 0.0, "states_at_fermi_level_per_eV_per_atom": 0.42, "unenhanced_sommerfeld_coefficient_mJ_per_K2_per_mol_of_atoms": 0.99, "density_g_per_cm3": 5.65, "volume_Å3_per_atom": 35.45, "magnetic_order": "ferromagnetic", "kind_of_order_is_decided_in_this_method": true, "net_moment_μB_per_formula_unit": 4.0, "band_gap_with_spin_orbit_eV": 0.0, "states_at_fermi_level_with_spin_orbit_per_eV_per_atom": 0.4, "dimensions_of_bonding": 2, "is_polar": false, "nearest_neighbours_Å": {"V–I": 2.71, "W–I": 2.74}, "neighbours": {"V": "6 I (2 at 2.71, 2 at 2.78 and 2 at 2.79 Å) [VI₆ octahedron, angles 87 to 94°]", "W": "6 I at 2.74 Å [WI₆ octahedron]", "I1": "1 W at 2.74 Å", "I2": "2 V at 2.78 Å (93° apart)", "I3": "1 W at 2.74 Å", "I4": "2 V at 2.71 and 2.79 Å (92° apart)"}, "shortest_distances_of_other_pairs_Å": {"V–V": 3.95}, "lowest_mixture_of_other_formulas": [{"formula": "VI3", "space_group": "P-1", "share_of_atoms": 0.533, "formation_energy_eV_per_atom": -0.585, "structure_is_by_analogy": true}, {"formula": "WI3", "space_group": "P3_112", "share_of_atoms": 0.267, "formation_energy_eV_per_atom": -0.254, "structure_is_by_analogy": true}, {"formula": "I2", "share_of_atoms": 0.2}], "energy_above_that_mixture_meV_per_atom": 80}, "notes_on_the_results": {"notes": ["The crystal's relaxation began in space group P-31m with 15 atoms in the primitive cell, and didn't keep that symmetry.", "Through its 6 I, V shares edges with 3 V. Through its 6 I, W shares no corner.", "The strongest bonds, judged by their lengths, form layers and separate WI₆ groups, and the shortest contact between those is I–I at 3.90 Å. That joins two of one kind of part, and not parts of different kinds.", "Occupations of the d shells' natural orbitals, out of 1 for each spin, with U = 1 eV on V and 3 eV on W: V, majority 0.99, 0.98, 0.45, 0.31, 0.21 and minority 0.26, 0.23, 0.08, 0.05 × 2; W, majority 0.82 × 2, 0.70, 0.52, 0.51 and minority 0.42 × 2, 0.15 × 3.", "The electrons with a U may settle in several states, and this is the lowest that a search found in this cell. The orbitals with a U have less symmetry than the starting structure, and the atoms were free to follow.", "The crystal comes out as a metal with its U, which suits insulators: a U favours moments, and an order of charges or orbitals that would open a gap can be missed."]}, "run_times": {"relaxation_and_ground_state": ["r²SCAN+U+rVV10 single point, 2 runs (15 atoms, 32 k-points, spin-polarised): 2.4 to 5.4 min each on 4 vCPUs (Intel Xeon).", "r²SCAN+U+rVV10 search for the lowest filling of the orbitals, 3 runs (15 atoms, spin-polarised, light settings): from 38 s to 28 min (both of those: 9 k-points) on 4 vCPUs, summing to 57 min.", "r²SCAN+U+rVV10 single point, 19 runs (15 atoms, spin-polarised): from 11 s (12 k-points, light settings) to 5.5 min (32 k-points) on 4 vCPUs, summing to 26 min.", "r²SCAN+U+rVV10 single point, 24 runs (light settings): from 16 s (15 atoms, 60 k-points) to 2.0 min (30 atoms, 50 k-points, spin-polarised) on 16 vCPUs (Intel Xeon), summing to 24 min.", "r²SCAN+U+rVV10 relaxation, 6 runs (spin-polarised): from 69 s (15 atoms, 75 k-points, 2 steps) to 10 min (30 atoms, 98 k-points, 7 steps) on 16 vCPUs (Intel Xeon), summing to 20 min.", "r²SCAN+U+rVV10 single point with band energies, 2 runs (15 atoms, 196 k-points, spin-polarised): 81 s (bands at 150 k-points) and 1.7 min (bands at 37 k-points) on 16 vCPUs (Intel Xeon).", "r²SCAN+U+rVV10 single point with density of states (15 atoms, 45 k-points, 360-point k-mesh for the density of states, spin-polarised): 34 s on 16 vCPUs (AMD EPYC).", "r²SCAN+U+rVV10+SOC single point with density of states (15 atoms, 45 k-points, 360-point k-mesh for the density of states): 3.6 min on 16 vCPUs (Intel Xeon).", "Together these used 20 vCPU-hours."]}}